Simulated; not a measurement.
{"formula": "SiO2", "space_group": "Cc", "property": "Bader charges", "method": {"name": "r²SCAN, with Bader's analysis of the density", "program": "our DFT code", "known_error": "In our tests on over 100 crystals, our DFT code's and VASP's mean charges of an element differed by 0.01 e in the median, and by about 0.3 e at most, in perchlorates, where our DFT code's match a calculation with all the electrons."}, "notes": ["A Bader charge is not an oxidation state: in a salt it's usually smaller, and in an alloy it also counts how the atoms share the space.", "Our own script averages the atoms' charges, and gives any maximum of the density on a bond between two like atoms of a non-metal or metalloid to those atoms.", "The remaining notes are on the crystal's structure and ground state.", "A real form can lie above another if it is made at high pressure or temperature. DFT can also misrank two forms, as r²SCAN puts rutile above anatase, and hcp Co above bcc.", "The gap in r²SCAN is typically 20 to 30% too narrow, by our tests."], "caution": "The crystal's structure or ground state is in some doubt; see the notes after the results.", "values": {"mean_charges_e": {"Si": 3.37, "O": -1.68}, "mean_basin_volumes_Å3": {"Si": 2.7, "O": 18.9}}, "structure": {"cell": {"a": 18.546, "b": 5.013, "c": 23.824, "beta": 105.89}, "sites": [["Si", "4a", 0, 0.0393, 0], ["Si", "4a", 0.0224, 0.4466, 0.2408], ["Si", "4a", 0.0267, 0.0542, 0.8155], ["Si", "4a", 0.0955, 0.4615, 0.5345], ["Si", "4a", 0.1437, 0.4416, 0.6708], ["Si", "4a", 0.1815, 0.0621, 0.3987], ["Si", "4a", 0.2242, 0.4374, 0.9765], ["Si", "4a", 0.2432, 0.0587, 0.1988], ["Si", "4a", 0.2998, 0.0404, 0.8334], ["Si", "4a", 0.3724, 0.0477, 0.6404], ["Si", "4a", 0.38, 0.4524, 0.0666], ["Si", "4a", 0.3951, 0.4584, 0.3727], ["O", "4a", 0.0314, 0.141, 0.2627], ["O", "4a", 0.0312, 0.3386, -0.0017], ["O", "4a", 0.0351, 0.3594, 0.7967], ["O", "4a", 0.0709, 0.1607, 0.514], ["O", "4a", 0.084, 0.4943, 0.7068], ["O", "4a", 0.0926, 0.0101, 0.3739], ["O", "4a", 0.1037, 0.4986, 0.6029], ["O", "4a", 0.1751, 0.4761, 0.0224], ["O", "4a", 0.1711, 0.1354, 0.6801], ["O", "4a", 0.1957, 0.3652, 0.4215], ["O", "4a", 0.2167, 0.1345, 0.9529], ["O", "4a", 0.2153, 0.3647, 0.194], ["O", "4a", 0.2201, 0.0163, 0.3463], ["O", "4a", 0.2916, 0.0007, 0.7649], ["O", "4a", 0.2943, 0.0117, 0.155], ["O", "4a", 0.3108, 0.4981, 0.0093], ["O", "4a", 0.3245, 0.3426, 0.8523], ["O", "4a", 0.3637, 0.1575, 0.371], ["O", "4a", 0.3732, 0.3522, 0.6187], ["O", "4a", 0.3807, 0.1479, 0.0887], ["O", "4a", 0.4398, -0.0013, 0.1985], ["O", "4a", 0.4428, 0.469, 0.9379], ["O", "4a", 0.4469, 0.4888, 0.3287], ["O", "4a", 0.4573, 0.4875, 0.5503]], "relaxed_in": "r²SCAN", "starting_structure": "a measured one from the Crystallography Open Database"}, "ground_state": {"method": "r²SCAN", "program": "our DFT code", "energy_above_hull_meV_per_atom": 7, "magnetic_order": "none"}, "notes_on_the_results": {"notes": ["The basins leave out 9% of the cell, where the density is under 0.001 electrons per bohr³.", "The remaining notes are on the crystal's structure and ground state.", "The crystal lies 7 meV per atom above another structure of this formula, a measured one (COD 9005017) in space group P3_221."]}, "run_times": {"this_property": ["Our DFT code, r²SCAN single point with Bader charges (72 atoms, 48 k-points): 78 s on 16 vCPUs (AMD EPYC)."]}}